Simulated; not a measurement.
{"subject": "A step of wet etching: the Si–O bond of Si(OH)₃–OSiF₃, attacked in water by H₃PO₄, with 3 further water molecules", "context": "The cluster is a free molecule that stands for one site of SiO₂, with no lattice to hold it. The etchant is met in hot phosphoric acid. Clusters and etchants are crossed systematically, so this needn't be a workable etch, and one step's rate isn't a film's etch rate.", "cluster_smiles": "O[Si:1](O)(O)[O:2][Si](F)(F)F", "etchant_smiles": "[OH:3]P(O)(O)=O", "numbered_atoms": "1 is the centre, 2 leaves it, and 3 or an atom like it attacks. Protons on N, O, S and halogens are free to move, so the names are of the starting forms.", "total_charge": 0, "method": {"search": "A learned potential (OrbMol-v2), with a correction for the solvent that we fitted to DFT, searched at random for the complexes, intermediates and saddles, with protons passing directly or by way of the other molecules. It kept only paths on which the named etchant breaks the named bond, though a water may bind the centre too, and which leave the cluster's other bonds whole. So an attack by another of the molecules, on another bond or on a capping group may be faster. Most of that search ran on a quicker network that we taught to copy the potential, which then refined the lowest. All structures are closed shells, so no path by way of radicals, or of the solid's own electrons and holes, was searched.", "structures_and_vibrations": "B3LYP-D4 in PySCF, in a C-PCM continuum of water with SMD's radii (but at least 2 Å for metals), then converged the lowest candidates, followed each saddle downhill to both its ends by relaxations in short steps, and gave the vibrations, by differences of its forces. Its basis is def2-SVP on H to F, and def2-TZVP on heavier atoms without the main groups' f functions, with diffuse functions on N, chalcogens and halogens. Every structure, vibration and energy here is from DFT or beyond. ", "energies": "Final energies are single points by PySCF, in the def2-TZVPD basis with density fitting, in SMD's continuum of water at 25 °C, with SMD18's radii for Br and I and at least 2 Å for each metal. Elements past Kr have def2's scalar-relativistic core potentials, and there is no other relativity, no spin–orbit coupling and no counterpoise correction. The second continuum is C-PCM, with 1.2 times the van der Waals radii (1.32 Å for H, and at least 2.4 Å for metals) and no surface tensions. The values in a vacuum are on the same structures. There most ions with two or more negative charges don't bind their last electrons, which only the basis holds in. CCSD(T) is a composite estimate of its basis limit in a vacuum, with ωB97M-V's solvation energy added: Hartree–Fock in quadruple zeta, MP2's correlation extrapolated from triple and quadruple zeta (both by PySCF), and Psi4's DLPNO-CCSD(T) less its local MP2 in triple zeta, with its normal cut-offs, but for a tight one on pairs and looser ones on triples. The bases are jun-cc-pV(n+d)Z for H, B to F and Al to Cl, cc-pwCVnZ for the d block, and aug-cc-pwCVnZ less its highest diffuse shell for the heavier p block, with core potentials from Cu on. The d block's outer cores and the heavier p block's d shells are correlated, and other cores are frozen. On 14 small reactions of ours, the local approximation was 0.014 eV (0.6% of their mean size) from canonical CCSD(T) on average, and at most 0.04 eV (3%), and bound every complex a little too weakly.", "charges_and_bond_orders": "Charges, Wiberg's bond orders (both in intrinsic atomic orbitals) and frontier levels are ωB97M-V's in SMD. Atoms are numbered by their lines in that point's own structure, and angles are in degrees.", "free_energies": "A free energy adds to each method's energy the zero-point and thermal terms of a rigid rotor and harmonic oscillator, with Grimme's free-rotor entropy for soft modes, at 1 mol/L. Each state is the lowest arrangement that was found for it, with no symmetry number or entropy of conformers, so values are for one bond. Changes of conformer and of hydrogen bonds, the moves of protons away from an intermediate's centre or within the reactants' and products' complexes, and a metal's uptake of water are all taken to be fast.", "barriers_and_rates": "The barrier is the largest rise in free energy along the path, from the separate reactants, their complex, or any intermediate that is reached before that rise's top. B3LYP-D4, with estimated thermal terms, judges which minima off the path are so reached. But where such a minimum seemed deep enough to raise the barrier, and its way in lay within about 30 kJ/mol of that top, ωB97M-V at 25 °C settles it for all methods. Every method's barrier is along the path that is lowest by ωB97M-V, which needn't be its own lowest. Rates are Eyring's, with no tunnelling or recrossing. The continuum is that of pure water at 25 °C at every temperature, which is a rough stand-in for a hot or concentrated bath, and its own entropy is counted in the energy. Bringing molecules together costs a gas's entropy here, so a barrier from the separate reactants probably grows too fast with temperature, by roughly 15 kJ/mol in 100 K, and these rates give no reliable activation energy."}, "known_errors": "These calculations missed their check against measurements, in every method. On 31 measured rates of molecules in water, ωB97M-V's barriers are 13 kJ/mol (17%) off on average, which is over a hundredfold in rate. It orders 49 of 53 clearly different pairs of molecules' rates rightly, but its differences are about as far off as the measured ones are large. Against 19 etch rates of Si, Ge and their compounds, each taken as one site's barrier, it's 27 kJ/mol (30%) off, and orders only 16 of 21 clear pairs rightly, so it doesn't predict selectivities. Its 22 activation energies are 30 kJ/mol (51%) too low on average. No molecule tested an oxidation, fluoride's attack on Si, or any bond of Si or Ge but Si–O, and nothing tested HfO₂, ZrO₂, a low-k film or any III–V compound but AlN. For Si–O bonds, ωB97M-V's barriers are 13 kJ/mol (19%) too high on average for four methylsiloxanes with H₃O⁺ and OH⁻, but 30 (30%) too low against six etch rates of silica. In our own tests, three new searches in place of the one, with an earlier and less thorough way of following them up, moved 102 barriers by 4 kJ/mol (6%) on average, 13 of them by over 10, and by at most 26. Converging and vibrating the structures again in a triple-zeta basis on every atom moved 21 smaller cases' barriers by 1.2 kJ/mol (1.4%) on average, and by at most 4. The forces leave out the grid's response. Adding it, on a finer grid, moved 34 structures' free energies by 0.3 kJ/mol on average (0.4% of a typical barrier), and by at most 3.", "separate_reactants": {"about": "The zero of every level is the cluster alone at 1 mol/L, and the etchant together with its waters at 1 mol/L, each in the continuum.", "cluster": {"centre": "Si2", "centre's_charge": 1.99, "centre's_neighbours": [{"atoms": "Si2–O5", "group": "O(Si), which leaves", "length_ang": 1.644, "bond_order": 0.64, "charge": -1.03, "hydrogen_bonds_accepted": 0}, {"atoms": "Si2–O1", "group": "OH", "length_ang": 1.629, "bond_order": 0.77, "charge": -0.91, "hydrogen_bonds_accepted": 0, "angle_from_the_leaving_atom": 103}, {"atoms": "Si2–O3", "group": "OH", "length_ang": 1.623, "bond_order": 0.77, "charge": -0.91, "hydrogen_bonds_accepted": 0, "angle_from_the_leaving_atom": 111}, {"atoms": "Si2–O4", "group": "OH", "length_ang": 1.623, "bond_order": 0.77, "charge": -0.91, "hydrogen_bonds_accepted": 0, "angle_from_the_leaving_atom": 111}], "highest_filled_eV": -11.769, "lowest_empty_eV": 0.443, "imaginary_modes_counted_as_real_per_cm": ["36i"]}, "etchant_with_its_waters": {"molecules": "H₃PO₄ + 3 H₂O", "highest_filled_eV": -11.023, "imaginary_modes_counted_as_real_per_cm": ["14i"]}}, "mechanism": "associative: the centre takes a new group, and the bond breaks afterwards", "lowest_path_found": [{"point": "the reactants' complex", "molecules": "Si₂H₃O₄F₃ + H₃PO₄ + 3 H₂O", "free_energy_at_25_C_kJ_per_mol": {"ωB97M-V": 14.7, "PBE0-D3(BJ)": 9.5, "r²SCAN-D4": 7.6, "LC-ωPBE-D3(BJ)": 15.8, "ωB97M-V in C-PCM": 16.9}, "energy_without_thermal_terms_by_ωB97M-V_kJ_per_mol": -59.4, "centre": "Si2", "centre's_charge": 1.97, "centre's_neighbours": [{"atoms": "Si2–O5", "group": "O(Si), which leaves", "length_ang": 1.642, "bond_order": 0.65, "charge": -1.02, "hydrogen_bonds_accepted": 0}, {"atoms": "Si2–O1", "group": "OH", "length_ang": 1.633, "bond_order": 0.74, "charge": -0.89, "hydrogen_bonds_accepted": 1, "angle_from_the_leaving_atom": 103}, {"atoms": "Si2–O3", "group": "OH", "length_ang": 1.616, "bond_order": 0.8, "charge": -0.93, "hydrogen_bonds_accepted": 0, "angle_from_the_leaving_atom": 112}, {"atoms": "Si2–O4", "group": "OH", "length_ang": 1.625, "bond_order": 0.78, "charge": -0.9, "hydrogen_bonds_accepted": 0, "angle_from_the_leaving_atom": 110}]}, {"point": "saddle 1", "what": "Between the two ends of its descents, Si2–O14 forms.", "unstable_mode_per_cm": "139i", "that_mode_mostly_changes": ["Si2–O14"], "free_energy_at_25_C_kJ_per_mol": {"ωB97M-V": 56.6, "PBE0-D3(BJ)": 53.4, "r²SCAN-D4": 48.1, "LC-ωPBE-D3(BJ)": 59.8, "ωB97M-V in C-PCM": 62.7}, "energy_without_thermal_terms_by_ωB97M-V_kJ_per_mol": -28.2, "centre": "Si2", "centre's_charge": 1.91, "centre's_neighbours": [{"atoms": "Si2–O5", "group": "O(Si), which leaves", "length_ang": 1.692, "bond_order": 0.58, "charge": -1.03, "hydrogen_bonds_accepted": 0}, {"atoms": "Si2–O1", "group": "OH", "length_ang": 1.642, "bond_order": 0.74, "charge": -0.89, "hydrogen_bonds_accepted": 1, "angle_from_the_leaving_atom": 98}, {"atoms": "Si2–O3", "group": "OH", "length_ang": 1.657, "bond_order": 0.7, "charge": -0.88, "hydrogen_bonds_accepted": 1, "angle_from_the_leaving_atom": 99}, {"atoms": "Si2–O4", "group": "OH", "length_ang": 1.638, "bond_order": 0.76, "charge": -0.91, "hydrogen_bonds_accepted": 0, "angle_from_the_leaving_atom": 97}, {"atoms": "Si2–O14", "group": "O(P)", "length_ang": 2.315, "bond_order": 0.21, "charge": -1.03, "hydrogen_bonds_accepted": 0, "angle_from_the_leaving_atom": 176}]}, {"point": "intermediate 1", "what": "an adduct", "molecules": "Si₂H₆PO₈F₃ + 3 H₂O", "free_energy_at_25_C_kJ_per_mol": {"ωB97M-V": 29.2, "PBE0-D3(BJ)": 24.5, "r²SCAN-D4": 20.5, "LC-ωPBE-D3(BJ)": 26.4, "ωB97M-V in C-PCM": 20.7}, "energy_without_thermal_terms_by_ωB97M-V_kJ_per_mol": -45.1, "centre": "Si2", "centre's_charge": 1.89, "centre's_neighbours": [{"atoms": "Si2–O5", "group": "O(Si), which leaves", "length_ang": 1.765, "bond_order": 0.52, "charge": -1.04, "hydrogen_bonds_accepted": 0}, {"atoms": "Si2–O1", "group": "OH", "length_ang": 1.692, "bond_order": 0.64, "charge": -0.85, "hydrogen_bonds_accepted": 2, "angle_from_the_leaving_atom": 92}, {"atoms": "Si2–O3", "group": "OH", "length_ang": 1.66, "bond_order": 0.72, "charge": -0.9, "hydrogen_bonds_accepted": 0, "angle_from_the_leaving_atom": 91}, {"atoms": "Si2–O4", "group": "OH", "length_ang": 1.67, "bond_order": 0.7, "charge": -0.87, "hydrogen_bonds_accepted": 1, "angle_from_the_leaving_atom": 92}, {"atoms": "Si2–O14", "group": "O(P)", "length_ang": 1.835, "bond_order": 0.46, "charge": -0.97, "hydrogen_bonds_accepted": 0, "angle_from_the_leaving_atom": 179}]}, {"point": "saddle 2", "what": "Between the two ends of its descents, Si2–O5 breaks and H22 moves from O12 to O5.", "unstable_mode_per_cm": "160i", "that_mode_mostly_changes": ["Si2–O5"], "free_energy_at_25_C_kJ_per_mol": {"ωB97M-V": 71.1, "PBE0-D3(BJ)": 64.0, "r²SCAN-D4": 60.4, "LC-ωPBE-D3(BJ)": 69.1, "ωB97M-V in C-PCM": 67.3}, "energy_without_thermal_terms_by_ωB97M-V_kJ_per_mol": -2.3, "centre": "Si2", "centre's_charge": 1.92, "centre's_neighbours": [{"atoms": "Si2–O5", "group": "O(Si), which leaves", "length_ang": 2.271, "bond_order": 0.21, "charge": -1.03, "hydrogen_bonds_accepted": 1}, {"atoms": "Si2–O1", "group": "OH", "length_ang": 1.642, "bond_order": 0.75, "charge": -0.88, "hydrogen_bonds_accepted": 0, "angle_from_the_leaving_atom": 79}, {"atoms": "Si2–O3", "group": "OH", "length_ang": 1.649, "bond_order": 0.73, "charge": -0.87, "hydrogen_bonds_accepted": 1, "angle_from_the_leaving_atom": 80}, {"atoms": "Si2–O4", "group": "OH", "length_ang": 1.676, "bond_order": 0.67, "charge": -0.88, "hydrogen_bonds_accepted": 1, "angle_from_the_leaving_atom": 178}, {"atoms": "Si2–O14", "group": "O(P)", "length_ang": 1.663, "bond_order": 0.64, "charge": -0.97, "hydrogen_bonds_accepted": 0, "angle_from_the_leaving_atom": 84}], "other_changing_bonds": [{"atoms": "O5–H22", "length_ang": 1.447, "bond_order": 0.21}, {"atoms": "O12–H22", "length_ang": 1.048, "bond_order": 0.61}], "other_imaginary_modes_counted_as_real_per_cm": ["9i"]}, {"point": "the products' complex", "molecules": "SiH₅PO₇ + SiHOF₃ + 3 H₂O", "free_energy_at_25_C_kJ_per_mol": {"ωB97M-V": 24.6, "PBE0-D3(BJ)": 15.6, "r²SCAN-D4": 13.4, "LC-ωPBE-D3(BJ)": 23.0, "ωB97M-V in C-PCM": 25.0}, "energy_without_thermal_terms_by_ωB97M-V_kJ_per_mol": -44.0, "centre": "Si2", "centre's_charge": 1.97, "centre's_neighbours": [{"atoms": "Si2–O5", "group": "OH(Si), which leaves", "length_ang": 3.731, "bond_order": 0, "charge": -0.93, "hydrogen_bonds_accepted": 1}, {"atoms": "Si2–O1", "group": "OH", "length_ang": 1.637, "bond_order": 0.73, "charge": -0.89, "hydrogen_bonds_accepted": 1}, {"atoms": "Si2–O3", "group": "OH", "length_ang": 1.616, "bond_order": 0.8, "charge": -0.92, "hydrogen_bonds_accepted": 0}, {"atoms": "Si2–O4", "group": "OH", "length_ang": 1.623, "bond_order": 0.77, "charge": -0.91, "hydrogen_bonds_accepted": 0}, {"atoms": "Si2–O14", "group": "O(P)", "length_ang": 1.647, "bond_order": 0.66, "charge": -0.98, "hydrogen_bonds_accepted": 0}]}], "barrier": {"at_25_C_kJ_per_mol": {"ωB97M-V": 71.1, "PBE0-D3(BJ)": 64.0, "r²SCAN-D4": 60.4, "LC-ωPBE-D3(BJ)": 69.1, "ωB97M-V in C-PCM": 67.3}, "range_over_the_methods_kJ_per_mol": 10.7, "that_range_as_percent_of_ωB97M-V's_barrier": 15, "by_ωB97M-V_it_runs": "from the separate reactants to saddle 2", "its_parts_by_ωB97M-V_kJ_per_mol": {"energy_in_a_vacuum": -98.1, "the_continuum": 95.8, "zero_point_energy": 10.5, "thermal_enthalpy": -6.1, "minus_T_times_entropy": 69.1}, "the_same_rise_by_the_structures'_B3LYP-D4_kJ_per_mol": 55.5}, "rates": [{"celsius": 25, "barrier_by_ωB97M-V_kJ_per_mol": 71.1, "log10_of_the_rate_per_second_with_1_mol_per_L_of_etchant": {"ωB97M-V": 0.3, "PBE0-D3(BJ)": 1.6, "r²SCAN-D4": 2.2, "LC-ωPBE-D3(BJ)": 0.7, "ωB97M-V in C-PCM": 1.0}, "log10_of_the_dilute_rate_constant_from_the_separate_reactants_by_ωB97M-V_L_per_mol_s": 0.3}, {"celsius": 80, "barrier_by_ωB97M-V_kJ_per_mol": 83.9, "log10_of_the_rate_per_second_with_1_mol_per_L_of_etchant": {"ωB97M-V": 0.5, "PBE0-D3(BJ)": 1.5, "r²SCAN-D4": 2.1, "LC-ωPBE-D3(BJ)": 0.8, "ωB97M-V in C-PCM": 1.0}}, {"celsius": 160, "barrier_by_ωB97M-V_kJ_per_mol": 102.4, "log10_of_the_rate_per_second_with_1_mol_per_L_of_etchant": {"ωB97M-V": 0.6, "PBE0-D3(BJ)": 1.5, "r²SCAN-D4": 1.9, "LC-ωPBE-D3(BJ)": 0.9, "ωB97M-V in C-PCM": 1.1}}], "another_path": {"mechanism": "associative: the centre takes a new group, and the bond breaks afterwards", "points": ["the reactants' complex", "saddle 1", "intermediate 1", {"point": "saddle 3", "what": "Between the two ends of its descents, H28 moves from O17 to O3.", "unstable_mode_per_cm": "479i", "that_mode_mostly_changes": ["O3–H28", "O17–H28"], "free_energy_at_25_C_kJ_per_mol": {"ωB97M-V": 33.6, "PBE0-D3(BJ)": 29.6, "r²SCAN-D4": 23.5, "LC-ωPBE-D3(BJ)": 28.6, "ωB97M-V in C-PCM": 32.1}, "energy_without_thermal_terms_by_ωB97M-V_kJ_per_mol": -28.4, "note": "By ωB97M-V, with the thermal terms, it lies under a neighbouring minimum, and so is no barrier from that side.", "centre": "Si2", "centre's_charge": 1.89, "centre's_neighbours": [{"atoms": "Si2–O5", "group": "O(Si), which leaves", "length_ang": 1.758, "bond_order": 0.52, "charge": -1.04, "hydrogen_bonds_accepted": 0}, {"atoms": "Si2–O1", "group": "OH", "length_ang": 1.677, "bond_order": 0.68, "charge": -0.87, "hydrogen_bonds_accepted": 1, "angle_from_the_leaving_atom": 91}, {"atoms": "Si2–O3", "group": "OH", "length_ang": 1.7, "bond_order": 0.62, "charge": -0.79, "hydrogen_bonds_accepted": 1, "angle_from_the_leaving_atom": 90}, {"atoms": "Si2–O4", "group": "OH", "length_ang": 1.663, "bond_order": 0.72, "charge": -0.9, "hydrogen_bonds_accepted": 0, "angle_from_the_leaving_atom": 91}, {"atoms": "Si2–O13", "group": "O(P)", "length_ang": 1.796, "bond_order": 0.49, "charge": -0.99, "hydrogen_bonds_accepted": 0, "angle_from_the_leaving_atom": 178}], "other_changing_bonds": [{"atoms": "O3–H28", "length_ang": 1.23, "bond_order": 0.39}, {"atoms": "O17–H28", "length_ang": 1.186, "bond_order": 0.44}], "other_imaginary_modes_counted_as_real_per_cm": ["18i"]}, {"point": "intermediate 2", "what": "an adduct", "molecules": "Si₂H₆PO₈F₃ + 3 H₂O", "free_energy_at_25_C_kJ_per_mol": {"ωB97M-V": 41.5, "PBE0-D3(BJ)": 40.7, "r²SCAN-D4": 36.8, "LC-ωPBE-D3(BJ)": 41.5, "ωB97M-V in C-PCM": 46.6}, "energy_without_thermal_terms_by_ωB97M-V_kJ_per_mol": -44.5, "centre": "Si2", "centre's_charge": 1.9, "centre's_neighbours": [{"atoms": "Si2–O5", "group": "O(Si), which leaves", "length_ang": 1.747, "bond_order": 0.54, "charge": -1.03, "hydrogen_bonds_accepted": 0}, {"atoms": "Si2–O1", "group": "OH", "length_ang": 1.649, "bond_order": 0.75, "charge": -0.9, "hydrogen_bonds_accepted": 0, "angle_from_the_leaving_atom": 94}, {"atoms": "Si2–O3", "group": "OH", "length_ang": 1.663, "bond_order": 0.71, "charge": -0.89, "hydrogen_bonds_accepted": 1, "angle_from_the_leaving_atom": 94}, {"atoms": "Si2–O4", "group": "OH₂", "length_ang": 1.903, "bond_order": 0.4, "charge": -0.69, "hydrogen_bonds_accepted": 0, "angle_from_the_leaving_atom": 177}, {"atoms": "Si2–O14", "group": "O(P)", "length_ang": 1.68, "bond_order": 0.61, "charge": -0.97, "hydrogen_bonds_accepted": 0, "angle_from_the_leaving_atom": 92}]}, {"point": "saddle 4", "what": "Between the two ends of its descents, Si2–O5 breaks, H23 moves from O15 to O13 and H24 moves from O4 to O15.", "unstable_mode_per_cm": "164i", "that_mode_mostly_changes": ["Si2–O5"], "free_energy_at_25_C_kJ_per_mol": {"ωB97M-V": 75.8, "PBE0-D3(BJ)": 69.8, "r²SCAN-D4": 62.0, "LC-ωPBE-D3(BJ)": 74.7, "ωB97M-V in C-PCM": 76.3}, "energy_without_thermal_terms_by_ωB97M-V_kJ_per_mol": 6.3, "centre": "Si2", "centre's_charge": 1.93, "centre's_neighbours": [{"atoms": "Si2–O5", "group": "O(Si), which leaves", "length_ang": 2.359, "bond_order": 0.18, "charge": -1.06, "hydrogen_bonds_accepted": 1}, {"atoms": "Si2–O1", "group": "OH", "length_ang": 1.639, "bond_order": 0.74, "charge": -0.89, "hydrogen_bonds_accepted": 0, "angle_from_the_leaving_atom": 79}, {"atoms": "Si2–O3", "group": "OH", "length_ang": 1.633, "bond_order": 0.78, "charge": -0.9, "hydrogen_bonds_accepted": 0, "angle_from_the_leaving_atom": 78}, {"atoms": "Si2–O4", "group": "OH", "length_ang": 1.676, "bond_order": 0.67, "charge": -0.88, "hydrogen_bonds_accepted": 1, "angle_from_the_leaving_atom": 177}, {"atoms": "Si2–O14", "group": "O(P)", "length_ang": 1.667, "bond_order": 0.61, "charge": -0.96, "hydrogen_bonds_accepted": 0, "angle_from_the_leaving_atom": 81}], "other_changing_bonds": [{"atoms": "O13–H23", "length_ang": 1.084, "bond_order": 0.56}, {"atoms": "O15–H23", "length_ang": 1.384, "bond_order": 0.27}]}, "the products' complex"], "barrier_at_25_C_kJ_per_mol": {"ωB97M-V": 75.8, "PBE0-D3(BJ)": 69.8, "r²SCAN-D4": 62.0, "LC-ωPBE-D3(BJ)": 74.7, "ωB97M-V in C-PCM": 76.3}}, "net_reaction": {"about": "That bond's reaction with the neutral reagent, between separate molecules in the continuum with no explicit water, each at 1 mol/L but for water, which is pure. Against eight measured equilibria, ωB97M-V's net reactions are 28 kJ/mol (109%) too favourable for the four in which HF replaces a borate's OH, and 6 (47%) off on average for the rest.", "smiles": "O=P(O)(O)O + O[Si](O)(O)O[Si](F)(F)F >> O=P(O)(O)O[Si](O)(O)O + O[Si](F)(F)F", "free_energy_at_25_C_kJ_per_mol": {"ωB97M-V": 6.7, "PBE0-D3(BJ)": 6.8, "r²SCAN-D4": 7.5, "LC-ωPBE-D3(BJ)": 6.6, "CCSD(T)": 7.2, "ωB97M-V in C-PCM": 6.2}, "energy_without_thermal_terms_by_ωB97M-V_kJ_per_mol": 5.2}, "starts_in_the_search": 9887, "series": ["Si(OH)₃ bound to another Si through O, in which what changes is the group that leaves", "Si(OH)₃–OSiF₃ with each etchant"], "structures_ang": {"the separate cluster": ["O -0.281 1.280 1.276", "Si -0.908 -0.029 0.536", "O -2.305 0.234 -0.246", "O -1.263 -1.268 1.523", "O 0.275 -0.456 -0.522", "Si 1.671 -0.263 -1.237", "F 1.926 1.240 -1.670", "F 1.758 -1.148 -2.545", "F 2.882 -0.685 -0.307", "H -0.795 1.749 1.951", "H -2.367 0.950 -0.896", "H -0.592 -1.604 2.136"], "the reactants' complex": ["O -0.799 -1.313 -0.483", "Si 0.262 -1.174 -1.716", "O 0.298 0.298 -2.382", "O -0.033 -2.180 -2.959", "O 1.692 -1.564 -1.010", "Si 3.143 -1.396 -0.416", "F 4.147 -2.381 -1.156", "F 3.743 0.055 -0.617", "F 3.237 -1.781 1.116", "O 1.559 0.651 1.277", "P 0.701 0.119 2.486", "O 1.510 -0.111 3.699", "O -0.440 1.170 2.756", "O 0.026 -1.225 2.009", "O -2.004 1.895 0.770", "O 0.373 2.187 -0.473", "O -3.209 -0.184 -0.546", "H -1.721 -0.943 -0.562", "H 0.339 1.076 -1.768", "H -0.091 -3.135 -2.805", "H 1.125 1.297 0.632", "H -0.313 -1.249 1.064", "H -1.064 1.401 1.997", "H -2.630 2.601 0.993", "H -2.525 1.187 0.318", "H -0.542 2.259 -0.099", "H 0.697 3.090 -0.611", "H -3.912 -0.674 -0.089", "H -3.569 0.026 -1.424"], "saddle 1": ["O 1.306 0.054 0.101", "Si 0.515 1.355 0.715", "O -1.092 1.137 1.056", "O 1.036 2.867 0.363", "O 1.131 1.275 2.289", "Si 2.344 0.835 3.186", "F 2.332 -0.715 3.536", "F 3.758 1.124 2.522", "F 2.335 1.600 4.576", "O -2.117 0.288 -2.669", "P -0.568 0.611 -2.504", "O 0.217 -0.674 -2.321", "O -0.212 1.310 -3.888", "O -0.334 1.627 -1.422", "O 0.724 -2.456 1.093", "O -0.909 -2.455 -0.872", "O -2.701 -0.681 -0.220", "H 1.087 -0.236 -0.816", "H -1.289 1.092 2.005", "H 0.789 3.154 -0.530", "H -2.507 -0.084 -1.831", "H -0.435 -1.813 -1.524", "H -0.250 0.726 -4.666", "H 1.099 -1.570 0.881", "H 1.464 -3.079 1.025", "H -1.690 -1.904 -0.538", "H -0.265 -2.557 -0.072", "H -3.563 -0.814 0.203", "H -2.205 -0.015 0.320"], "intermediate 1": ["O -0.860 1.034 -0.219", "Si -0.711 -0.627 -0.508", "O 0.412 -1.161 -1.607", "O -1.612 -1.681 0.423", "O -1.948 -0.575 -1.765", "Si -1.954 -0.627 -3.335", "F -3.401 -0.281 -3.905", "F -0.968 0.414 -4.029", "F -1.595 -2.047 -3.960", "O 0.658 -0.771 3.342", "P 0.972 0.058 2.077", "O 2.483 0.328 2.160", "O 0.180 1.415 2.136", "O 0.580 -0.663 0.796", "O 1.398 2.501 -1.122", "O 3.499 1.559 0.249", "O -1.535 -2.000 3.114", "H -1.612 1.464 -0.654", "H 1.306 -1.293 -1.260", "H -2.453 -1.938 0.016", "H 1.454 2.360 -2.080", "H 2.924 0.850 1.344", "H -0.349 1.537 1.293", "H -2.281 -1.522 3.510", "H 0.595 2.012 -0.841", "H 2.743 1.897 -0.311", "H 3.993 0.945 -0.317", "H -0.262 -1.269 3.319", "H -1.656 -1.919 2.132"], "saddle 2": ["O 0.546 -0.976 -2.460", "Si 0.095 -0.805 -0.890", "O -1.422 -1.233 -0.407", "O 0.978 -2.007 -0.123", "O -1.119 0.846 -1.865", "Si -1.042 1.154 -3.401", "F 0.391 1.600 -3.953", "F -1.988 2.384 -3.809", "F -1.531 -0.026 -4.362", "O 1.695 2.796 -0.065", "P 0.570 1.873 0.556", "O -0.822 2.357 0.060", "O 0.722 1.900 2.031", "O 0.798 0.455 -0.063", "O 0.299 -0.298 3.320", "O 2.055 -1.854 2.344", "O -1.857 -1.275 2.338", "H 1.241 -1.630 -2.628", "H -2.120 -0.689 -0.808", "H 0.749 -2.924 -0.333", "H 1.674 2.887 -1.035", "H -1.092 1.832 -0.806", "H -0.587 -0.670 2.950", "H 1.046 -0.928 2.973", "H 0.454 0.594 2.859", "H 2.930 -1.438 2.292", "H 1.733 -1.922 1.407", "H -1.761 -1.278 1.356", "H -2.636 -0.726 2.519"], "the products' complex": ["O 1.863 -1.465 -0.435", "Si 0.400 -2.114 -0.092", "O -0.619 -2.180 -1.345", "O 0.638 -3.610 0.490", "O -1.535 0.202 -2.285", "Si -0.604 1.407 -2.718", "F -0.971 2.791 -2.032", "F -0.670 1.679 -4.285", "F 0.925 1.107 -2.419", "O -0.241 1.315 0.587", "P -0.841 0.220 1.537", "O -2.319 0.197 1.467", "O -0.348 0.462 2.996", "O -0.176 -1.145 1.109", "O 2.193 0.729 3.224", "O 2.366 1.080 0.503", "O -3.581 0.352 -0.875", "H 2.400 -1.838 -1.151", "H -0.961 -1.343 -1.743", "H -0.115 -4.205 0.625", "H 0.769 1.343 0.530", "H -3.182 0.328 0.038", "H 0.670 0.540 3.128", "H 2.636 -0.091 3.493", "H 2.440 0.864 2.278", "H 2.385 0.196 0.071", "H 2.926 1.667 -0.028", "H -4.028 1.210 -0.947", "H -2.423 0.302 -1.723"], "saddle 3": ["O -1.606 -0.674 0.586", "Si -0.333 -0.184 -0.390", "O 0.180 1.434 -0.303", "O 0.476 -1.247 -1.381", "O -1.434 0.230 -1.697", "Si -1.526 0.075 -3.254", "F -1.895 -1.398 -3.738", "F -0.202 0.461 -4.050", "F -2.672 1.004 -3.854", "O 1.734 -1.942 2.832", "P 0.854 -0.689 2.487", "O -0.622 -1.020 2.960", "O 0.801 -0.551 0.954", "O 1.417 0.507 3.183", "O 1.109 -4.008 1.353", "O -0.683 3.190 -2.076", "O 1.495 2.450 1.451", "H -2.491 -0.580 0.206", "H -0.180 2.097 -0.965", "H 1.223 -1.699 -0.963", "H 1.514 -2.766 2.286", "H -1.247 -0.951 2.180", "H 1.505 1.771 2.206", "H 0.681 -3.659 0.553", "H 1.888 -4.487 1.027", "H -0.240 4.048 -1.983", "H -1.628 3.388 -1.976", "H 0.850 1.962 0.583", "H 1.031 3.238 1.783"], "intermediate 2": ["O 0.505 -2.884 -0.596", "Si -0.216 -1.403 -0.541", "O -1.841 -1.084 -0.690", "O -0.651 -1.905 1.241", "O 0.141 -1.025 -2.209", "Si 0.966 0.034 -3.024", "F 1.060 -0.378 -4.557", "F 2.467 0.225 -2.535", "F 0.323 1.493 -3.024", "O 1.507 2.181 0.528", "P 1.119 0.822 1.198", "O -0.163 1.046 2.083", "O 2.226 0.268 2.012", "O 0.693 -0.101 0.005", "O 1.426 -2.284 2.730", "O -0.526 3.162 -0.728", "O -2.290 1.425 0.576", "H 0.947 -3.080 -1.435", "H -2.115 -0.856 -1.592", "H 0.130 -2.118 1.868", "H 0.741 2.617 0.005", "H -1.016 1.250 1.585", "H 1.221 -2.345 3.676", "H -1.261 -1.325 1.726", "H 1.843 -1.397 2.606", "H -0.453 2.868 -1.651", "H -1.260 2.626 -0.350", "H -2.365 0.551 0.134", "H -3.159 1.617 0.961"], "saddle 4": ["O 0.559 -2.241 -1.547", "Si -0.165 -1.737 -0.166", "O -1.791 -1.784 -0.024", "O 0.274 -2.887 0.971", "O -0.826 -0.034 -1.658", "Si 0.086 0.313 -2.873", "F 1.656 0.429 -2.563", "F -0.257 1.742 -3.528", "F 0.000 -0.681 -4.129", "O 1.390 1.899 0.954", "P 0.580 0.722 1.525", "O -0.898 1.110 1.767", "O 1.215 0.312 2.854", "O 0.655 -0.463 0.532", "O 1.378 -2.108 3.297", "O 0.168 3.502 -0.538", "O -2.023 1.855 -0.365", "H 1.190 -2.970 -1.443", "H -2.243 -1.199 -0.654", "H -0.161 -3.751 0.931", "H 0.909 2.569 0.297", "H -1.442 1.437 0.939", "H 1.307 -0.745 3.074", "H 1.000 -2.508 2.467", "H 2.305 -2.394 3.334", "H 0.516 3.539 -1.444", "H -0.725 3.089 -0.609", "H -1.669 1.109 -0.952", "H -2.988 1.875 -0.447"]}, "run_times": ["search by a learned potential (OrbMol-v2) plus a model of solvation (29 atoms): 1,328 s on 32 vCPUs (Intel Xeon).", "convergence of saddles, with the descents to their ends, by B3LYP-D4 in C-PCM water, in PySCF, 4 runs (29 atoms): 974 to 1,300 s each on 16 vCPUs (AMD EPYC, Intel Xeon).", "relaxation of the lowest candidates by B3LYP-D4 in C-PCM water, in PySCF, 5 runs (29 atoms): 255 to 863 s each on 16 vCPUs (AMD EPYC, Intel Xeon).", "vibrations by B3LYP-D4 in C-PCM water, in PySCF, 9 runs (29 atoms): 850 to 1,342 s each on 32 vCPUs (AMD EPYC, Intel Xeon).", "def2-TZVPD single points in PySCF, in four functionals in SMD water, and in ωB97M-V also in C-PCM and a vacuum, 9 runs (29 atoms): 994 to 1,525 s each on 8 vCPUs (AMD EPYC, Intel Xeon).", "search by a learned potential (OrbMol-v2) plus a model of solvation, 4 runs (12 to 17 atoms): 83 to 428 s each on 16 vCPUs (AMD EPYC, Intel Xeon).", "relaxation of the lowest candidates by B3LYP-D4 in C-PCM water, in PySCF, 5 runs (6 to 17 atoms): 16 to 435 s each on 4 vCPUs (AMD EPYC, Intel Xeon).", "vibrations by B3LYP-D4 in C-PCM water, in PySCF, 4 runs (12 to 17 atoms): 113 to 213 s each on 16 vCPUs (AMD EPYC).", "def2-TZVPD single points in PySCF, in four functionals in SMD water, and in ωB97M-V also in C-PCM and a vacuum, 6 runs (6 to 17 atoms): 64 to 293 s each on 4 vCPUs (AMD EPYC, Intel Xeon).", "search by a learned potential (OrbMol-v2) plus a model of solvation, 2 runs (6 to 8 atoms): 93 to 161 s each on 4 vCPUs (AMD EPYC).", "vibrations by B3LYP-D4 in C-PCM water, in PySCF, 2 runs (6 to 8 atoms): 37 to 79 s each on 4 vCPUs (AMD EPYC).", "relaxation of the lowest candidates by B3LYP-D4 in C-PCM water, in PySCF (14 atoms): 173 s on 8 vCPUs (Intel Xeon)."]}